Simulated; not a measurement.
{"formula": "CaY4Pd15", "space_group": "P4/mmm", "property": "optical response and colour of a metal", "method": {"name": "r²SCAN", "program": "dft", "known_error": "In our tests on 21 metals, its reflectance near 633 nm missed the measured one by 4 percentage points in the median, but by 19 to 28 in copper, TiN and AuAl₂, and in an earlier test by 38 in VN."}, "notes": ["The spectrum is that of independent particles, without local fields or spin–orbit coupling. The free electrons' damping isn't calculated, but taken as 0.1 eV. The transitions between bands are smeared by 0.1 eV, and their lifetimes, which would smooth peaks and dips, are left out.", "A reflectance is a flat surface's at normal incidence, and the colour is that of its mirror reflection in daylight. They and ε are means over polarisations. The film is free-standing and has that mean ε, and the sunlight is AM1.5G. The sphere is far smaller than the wavelength, and a value for a range is a mean over photon energy.", "The lowest plasmon is taken as the first energy at which ε₁ rises through zero with an ε₂ under 2, or under 5 if that zero is sharp. The strongest peak of energy loss can lie far higher. Over 8 eV ε₁ often grazes zero, so the plasmon can be many eV wide, and another zero could have counted. Its energy hasn't been tested against measurement."], "values": {"unscreened_plasma_energy_of_free_electrons_eV": 4.25, "least_unscreened_plasma_energy_over_polarisations_eV": 4.06, "polarisation_of_plasmon_and_onset": "none, as they are those of the mean ε", "lowest_plasmon_eV": 9.39, "interband_onset_eV": null, "reflectance_percent": {"450 nm": 56, "550 nm": 49, "633 nm": 41, "650 nm": 41}, "permittivity_at_633_nm": {"ε1": 12, "ε2": 12}, "interband_ε2": {"0.5 eV": 16, "0.75 eV": 3.6, "1 eV": 4.7, "1.25 eV": 14, "1.5 eV": 13, "2 eV": 13, "3 eV": 20, "5 eV": 9.7}, "colour_CIELAB": {"L*": 75, "a*": -2, "b*": -8, "C*": 9}, "sunlight_absorbed_by_an_opaque_piece_percent": 51, "daylight_through_a_10_nm_film_percent": 22, "width_of_hyperbolic_range_eV": 0.0, "absorption_of_a_small_sphere_in_water_um2_per_um3": {"400 to 700 nm": 9.3, "700 to 1350 nm": 6.6}, "mean_interband_ε2_from_800_to_2500_nm": 8.9}, "structure": {"cell": {"a": 4.094, "c": 20.476}, "sites": [["Ca", "1a", 0, 0, 0], ["Y", "2g", 0, 0, 0.1996], ["Y", "2g", 0, 0, 0.4], ["Pd", "1c", 0.5, 0.5, 0], ["Pd", "2e", 0, 0.5, 0.5], ["Pd", "2h", 0.5, 0.5, 0.2003], ["Pd", "2h", 0.5, 0.5, 0.4], ["Pd", "4i", 0, 0.5, 0.1012], ["Pd", "4i", 0, 0.5, 0.3001]], "relaxed_in": "r²SCAN", "starting_structure": "a guess, made by putting other elements into another crystal's structure, and relaxing or resizing it with learned potentials"}, "ground_state": {"method": "r²SCAN", "program": "dft", "energy_above_hull_meV_per_atom": 11, "magnetic_order": "none"}, "notes_on_the_results": {"notes": ["The free electrons' plasma energy is 4.25 eV (4.3 across c and 4.1 along c). The mean ε₁ first rises through zero at 0.95 eV, but with an ε₂ of 5.6 that is too damped to count as a plasmon. The lowest zero that is sharp, or has little loss, is the plasmon at 9.39 eV.", "Up to 8 eV, the mean ε₂ of the transitions between bands has a local peak of 26 at 2.7 eV. It is already over 1 at 0.3 eV, the lowest energy that is looked at, so no onset is given. A clear window, in which it stays under 1 just above the plasmon, is looked for only where the plasmon lies under 5 eV.", "Between 0.5 and 5 eV, a small sphere of it in water absorbs with its most prominent peak at 0.92 eV, where its cross-section for each volume is 17 μm² per μm³ and ε is −3.7 + 5.0i for the polarisation that absorbs most. By 5 eV that cross-section has risen further, to 55. The sphere's plasmon needs ε₁ near −3.5 and a small ε₂."]}, "run_times": {"this_property": ["r²SCAN single point with independent-particle optics (20 atoms, 256 k-points, 128-point k-mesh for the optics, 367 bands, k·p interpolation between the k-points): 3.2 min on 16 vCPUs (Intel Xeon)."]}}